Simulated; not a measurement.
{"formula": "Ti5Fe4Ni", "space_group": "P4/mmm", "property": "electric field gradients and quadrupole couplings", "method": {"name": "r²SCAN", "program": "our DFT code", "known_error": "In our tests on 74 crystals, none a known magnet or with a U, 83 quadrupole couplings lay typically 10% from the measured ones, but small ones can be far off, and in four salts with nearly degenerate d orbitals Fe's Mössbauer splittings were mostly 1.6 to 3 times too large."}, "notes": ["The gradients are for atoms at rest. Vzz is the tensor's principal value of largest size. A coupling is the size of eQVzz/h, for the isotope's tabulated quadrupole moment Q (Stone, IAEA, INDC(NDS)-0833, 2021). A site's number counts its element's sites in the structure's order.", "The gradient at Ni is less sure than the known error says. In our repeats of gradients over 0.3 × 10²¹ V/m² that passed our other checks, our DFT code's and VASP's sizes differed by over a quarter at 17 of 48 sites of Ni and 12 of 44 of Ir, against 4% of all others.", "The gradients are those of the magnetic state, whose order, uneven filling of the orbitals or slight distortion can give a site a gradient or an asymmetry that the structure's symmetry forbids. Where it makes a site's atoms differ, the largest is given. An NQR line leaves out the hyperfine field of that order, which would split it.", "The remaining notes are on the crystal's structure and ground state.", "r²SCAN puts the magnetic metals Cr, Fe and Co too low in energy beside many of their compounds, so one that has been made can seem unstable, most of all where that element is among its competing phases.", "r²SCAN can give a metal moments that are too large, or that the real one lacks, and can choose the wrong order."], "caution": "Some of these results are doubtful; see the notes after them.", "structure": {"cell": {"a": 2.97, "c": 14.874}, "sites": [["Ti", "1a", 0, 0, 0], ["Ti", "2g", 0, 0, 0.1986], ["Ti", "2g", 0, 0, 0.3965], ["Fe", "2h", 0.5, 0.5, 0.1], ["Fe", "2h", 0.5, 0.5, 0.3017], ["Ni", "1d", 0.5, 0.5, 0.5]], "relaxed_in": "r²SCAN", "starting_structure": "a calculated one from the Alexandria database"}, "values": {"sites": {"Ti1": {"Vzz_1e21_V_per_m2": -0.25, "asymmetry": 0.0, "Vzz_axis": "along c", "isotope": "49Ti", "quadrupole_coupling_size_MHz": 1.51, "highest_NQR_line_MHz": 0.324}, "Ti2": {"Vzz_1e21_V_per_m2": -0.32, "asymmetry": 0.0, "Vzz_axis": "along c", "isotope": "49Ti", "quadrupole_coupling_size_MHz": 1.88, "highest_NQR_line_MHz": 0.403}, "Ti3": {"Vzz_1e21_V_per_m2": 0.65, "asymmetry": 0.0, "Vzz_axis": "along c", "isotope": "49Ti", "quadrupole_coupling_size_MHz": 3.87, "highest_NQR_line_MHz": 0.829}, "Fe1": {"Vzz_1e21_V_per_m2": -0.27, "asymmetry": 0.0}, "Fe2": {"Vzz_1e21_V_per_m2": 0.47, "asymmetry": 0.0}, "Ni": {"Vzz_1e21_V_per_m2": -0.61, "asymmetry": 0.0, "isotope": "61Ni", "quadrupole_coupling_size_MHz": 2.39, "highest_NQR_line_MHz": 1.19}}}, "ground_state": {"method": "r²SCAN", "program": "our DFT code", "energy_above_hull_meV_per_atom": 16, "magnetic_order": "ferrimagnetic"}, "notes_on_the_results": {"notes": ["At Fe1, Fe2 and Ni, a coarser mesh of k-points may change the gradient by up to a quarter, or by 0.04 × 10²¹ V/m² where it is small."]}, "run_times": {"this_property": ["Our DFT code, r²SCAN single point with electric field gradients, 2 runs (10 atoms, spin-polarised): 65 s (1,350 k-points) and 2.3 min (3,136 k-points) on 16 vCPUs (AMD EPYC)."]}}